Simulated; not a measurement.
{"formula": "La2O3", "space_group": "P-3m1", "property": "point defect", "of": {"defect": "Ce on La's site"}, "method": {"name": "r²SCAN supercell at one k-point, searched from several starting structures in PBEsol, corrected for its size, and set against HSE06's band edges", "program": "VASP 6.6.1, with our DFT code for the band edges and the permittivity, and pydefect 0.10.1 for the correction", "known_error": "Levels of a 4f shell weren't checked against measurement, but in r²SCAN Eu's lay 1.1 and 2.9 eV nearer the valence band, in two crystals, than an empirical model of spectra puts them; formation energies were 0.5 eV off for Schottky and Frenkel pairs, nearly all in halides, and a like calculation of neutral oxygen vacancies was 0.8 eV off."}, "notes": ["Charges from +1 to −3 were calculated, in a supercell of 60 atoms whose images lie 10.0 Å apart. There, at one mean-value k-point, away from Γ, VASP relaxed 23 defect structures with PBEsol, and then, with r²SCAN, the best at each charge that the defect held. A relaxation stops, often at its first step in the second functional, once it is predicted to gain under 4 meV more in the first or 8 meV in the second, and that gain is counted. One that runs out of steps may have up to 50 meV left. The size correction (after Kumagai and Oba) uses a static permittivity of 26 to 27 by axis.", "Only the nearest neighbours are listed, so longer bonds may be left out.", "The remaining notes are on the crystal's structure and ground state.", "The gap in r²SCAN is typically 20 to 30% too narrow, by our tests."], "caution": "Some of these results are doubtful; see the notes after them.", "structure": {"cell": {"a": 3.935, "c": 6.126}, "sites": [["La", "2d", "1/3", "2/3", 0.2461], ["O", "1a", 0, 0, 0], ["O", "2d", "1/3", "2/3", 0.6461]], "relaxed_in": "r²SCAN", "starting_structure": "a calculated one from the Materials Project"}, "values": {"stable_charges": null, "transition_levels": null, "formation_energy_with_fermi_level_at_valence_band_top_eV": null, "formation_energy_with_fermi_level_in_mid_gap_eV": null}, "ground_state": {"method": "r²SCAN", "program": "our DFT code", "energy_above_hull_meV_per_atom": 0, "magnetic_order": "none"}, "notes_on_the_results": {"notes": ["The band edges are HSE06's, by our DFT code, 5.3 eV apart. Aligned by the mean electrostatic potential, HSE06's valence-band top lies 0.69 eV below r²SCAN's, and its conduction-band bottom 0.36 eV above r²SCAN's, whose gap is 4.24 eV with the supercell's settings. Unless it is said below, a deep level stays put while those edges move, so its depth changes by that edge's shift.", "The defect's levels aren't settled, since at a charge of −1 a run didn't finish or didn't settle.", "The study goes on without counting those runs of the defect, so none of the numbers below is settled. As the Fermi level rises through the gap, the defect's charge goes from +1 to 0. (+1/0) lies 3.09 eV above the valence-band top and 2.20 eV below the conduction-band bottom. A missing state could only deepen the donor level.", "At a charge of +1, it has 7 O at 2.29 to 2.44 Å, where La had 7 O at 2.37 to 2.73 Å. At a charge of 0, with one unpaired electron and 95% of the atoms' spin on one Ce, it has 7 O at 2.36 to 2.67 Å, where La had 7 O at 2.37 to 2.73 Å.", "Formation energy, not settled: −0.35 eV with the Fermi level in mid-gap (−3.00 eV at the valence-band top and 0.10 eV at the conduction-band bottom), under the conditions of growth that favour the defect most, with chemical potentials, counted from the elements at 0 K, of −1.91 eV for Ce and −1.97 eV for La, in equilibrium with solid La₅Ce₃O₁₂ (structure by analogy). Where the energy is below zero, the defect would form until it had moved the Fermi level.", "At a charge of 0 the defect can capture a hole from the valence-band top, which frees 3.09 eV. Its luminescence isn't settled, since its levels aren't, so these numbers are only for information. The atoms then move, by 3.2 amu^½ Å in mass-weighted distance, and give 1.04 eV to phonons, so the emission peaks at 2.05 eV. Of that relaxation, 0.38 eV is the correction for the cell's size, mostly for the ions' polarisation beyond it. The motion and its forces are only those within the cell. By the forces that set off that motion, the phonons' mean energy is 55 meV, and so the Huang–Rhys factor is 19. That makes the band 0.56 eV wide at half its height in the cold, and 0.64 eV at 300 K. The two states' parabolas cross 1.0 eV up, which is the classical barrier to capture without light. Any error in HSE06's gap passes into these energies.", "At a charge of −1 and −3 at least one starting structure didn't settle, or rearranged the whole cell, and is left out. Where Ce has a partly filled d or f shell, its levels are less sure, since r²SCAN misplaces such a shell. Spin–orbit coupling is left out, though it is strong in the f shell of Ce. Much of the conduction-band bottom lies on La, whose 4f levels r²SCAN misplaces, so the defect's levels are less sure than usual.", "These further numbers aren't settled. A state at a charge of −3 isn't counted, since a carrier is too loosely held for this method to be trusted on its energy. If it is counted, then by r²SCAN's own states, at +1, 0, −1 and −3, (0/−3) lies 0.10 eV below the conduction-band bottom. A carrier in a wide orbital is counted from its band edge there, and moves with it from r²SCAN to HSE06. The energy of so spread an electron depends on the cell. At its one k-point, the perfect crystal's lowest empty level lies 0.12 eV above the conduction-band bottom.", "No functional gave this defect settled charges or levels, so there are none to compare. The defect wasn't calculated in DD-RSH-CAM.", "Across a series of dopants on La's site in this crystal, r²SCAN and HSE06 mostly agree on the trend of the levels that both give as values. Among 10 dopants, 46 pairs of those levels have the same charges and lie at least 5% of the gap apart in some functional, and both put 45 of these pairs in the same order. That leaves out any level that one of them doesn't settle, on which they may agree less. On whether a dopant can turn positive, negative, both or neither anywhere in the gap, they agree for 9 of the 9 whose stable charges both give. DD-RSH-CAM has too few of those levels to be compared."]}, "run_times": {"this_property": ["Our DFT code, r²SCAN single point (5 atoms, 144 k-points): 5 s on 4 vCPUs (AMD EPYC).", "Our DFT code, HSE06 single point with band energies (5 atoms, 75 k-points, bands at 7 k-points): 27 s on 16 vCPUs (AMD EPYC).", "Our DFT code, r²SCAN single point with band energies (5 atoms, 288 k-points, bands at 4 k-points): 5 s on 4 vCPUs (AMD EPYC).", "Our DFT code, r²SCAN DFPT Γ-point phonons, permittivity and Born charges with their ground state (5 atoms, 144 k-points, further k-points of its own for the field's response): 17 s on 4 vCPUs (AMD EPYC).", "pydefect, finite-size charge corrections, 23 runs: 1 to 3 s each on 4 vCPUs (AMD EPYC), summing to 53 s.", "Its runs, timed or not, include those on the perfect crystal, and any on an element, but not those behind its hull of competing phases."]}}